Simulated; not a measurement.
{"formula": "Ca4Si2O7F2", "space_group": "P2_1/c", "property": "point defect", "of": {"defect": "N on O's site", "site": ["O", "4e", 0.4363, 0.2292, 0.6209]}, "method": {"name": "r²SCAN supercell at one k-point, searched from several starting structures in PBEsol, relaxed in VASP, given its energies by single points in our DFT code, corrected for its size, and set against HSE06's band edges", "program": "VASP 6.6.1 for the supercells' structures, with our DFT code for their energies, our DFT code for the band edges and the permittivity, and pydefect 0.10.1 for the correction", "known_error": "Twenty-four acceptors' levels were 0.26 eV from measured ones on average, and mostly too deep; formation energies were 0.5 eV off for Schottky and Frenkel pairs, nearly all in halides, and a like calculation of neutral oxygen vacancies was 0.8 eV off. All those tests but the oxygen vacancies' had VASP's energies for the supercells, and not our DFT code's. The cells weren't relaxed again in our DFT code, which would usually change the energies only slightly. A capture's relaxation and emission peak are more sensitive to that."}, "notes": ["Charges from +1 to −1 were calculated, in a supercell of 120 atoms whose images lie 11.0 Å apart. There, at one mean-value k-point, away from Γ, VASP relaxed eleven defect structures with PBEsol, and then, with r²SCAN, the best at each charge that the defect held. A relaxation stops, often at its first step in the second functional, once it is predicted to gain under 4 meV more in the first or 8 meV in the second, and that gain is counted. One that runs out of steps may have up to 50 meV left. The size correction (after Kumagai and Oba) uses a static permittivity of 7.8 to 9.0 by axis. Of three sites it is on the one that is lowest at a charge of −1, by 0.76 and 0.80 eV in PBEsol. Its other charges were started only there, and on another site its levels may differ. Of the seven sites that O has, only three were calculated.", "The remaining notes are on the crystal's structure and ground state.", "The gap in r²SCAN is typically 20 to 30% too narrow, by our tests."], "caution": "Some of these results are doubtful; see the notes after them.", "structure": {"cell": {"a": 7.524, "b": 10.527, "c": 10.88, "beta": 109.5}, "sites": [["Ca", "4e", 0.0296, 0.0847, 0.3159], ["Ca", "4e", 0.1639, 0.6326, 0.586], ["Ca", "4e", 0.3298, 0.1351, 0.9239], ["Ca", "4e", 0.4703, 0.5964, 0.2007], ["Si", "4e", 0.227, 0.194, 0.6326], ["Si", "4e", 0.3477, 0.6918, 0.8778], ["O", "4e", 0.0887, 0.2358, 0.4904], ["O", "4e", 0.2184, 0.0467, 0.67], ["O", "4e", 0.2291, 0.2187, 0.2559], ["O", "4e", 0.2209, 0.7195, 0.2599], ["O", "4e", 0.3024, 0.5447, 0.8374], ["O", "4e", 0.3612, 0.7324, 0.0242], ["O", "4e", 0.4363, 0.2292, 0.6209], ["F", "4e", 0.0748, -0.0005, 0.8968], ["F", "4e", 0.4274, 0.505, 0.6003]], "relaxed_in": "r²SCAN", "starting_structure": "a measured one from the Crystallography Open Database"}, "values": {"host_band_gap_eV": 6.45, "stable_charges": [0, -1], "further_charges_may_be_stable": true, "transition_levels": [{"charges": "0/-1", "above_valence_band_eV": 2.56, "below_conduction_band_eV": 3.89}], "formation_energy_with_fermi_level_at_valence_band_top_eV": {"0": 2.13, "-1": 4.69}, "formation_energy_with_fermi_level_in_mid_gap_eV": 1.47, "growth_for_these_energies": {"favours_the_defect": "most", "chemical_potentials_from_elements_at_0_K_eV": {"N": -1.03, "O": -4.12}, "in_equilibrium_with": ["N₂ gas at 1000 K and 1 bar", "solid CaF₂ from the Materials Project", "solid Ca₂SiO₄ from the Materials Project", "solid CaSi₂O₂N₂ from the Materials Project"]}, "unpaired_electrons": {"0": 1, "-1": 0}, "capture_of_a_carrier": {"charge_before": 0, "captures": "electron", "zero_phonon_line_eV": 3.89, "relaxation_energy_eV": 1.4, "mean_phonon_energy_meV": 77, "huang_rhys_factor": null, "classical_barrier_to_nonradiative_capture_eV": null, "emission_peak_if_radiative_eV": 2.49, "emission_width_at_300_K_eV": 0.82}}, "ground_state": {"method": "r²SCAN", "program": "our DFT code", "energy_above_hull_meV_per_atom": 0, "magnetic_order": "none"}, "notes_on_the_results": {"notes": ["Aligned by the mean electrostatic potential, HSE06's valence-band top lies 0.79 eV below r²SCAN's, and its conduction-band bottom 0.30 eV above r²SCAN's, whose gap is 5.36 eV with the supercell's settings. Unless it is said below, a deep level stays put while those edges move, so its depth changes by that edge's shift.", "The formation energies and levels are from single points in our DFT code with r²SCAN, at the same k-point, on the structures that VASP relaxed: the perfect cell's and the defect's at charges of +1, 0 and −1. The elements' energies are our DFT code's too, as the chemical potentials are. The structures, the spins, the orbitals that decide which states count and the relaxation that follows a capture are VASP's. So are r²SCAN's own gap and band edges above.", "At a charge of −1, it has 2 Si at 1.67 Å and 2 Ca at 2.36 to 2.44 Å, where O had 2 Si at 1.67 Å and 2 Ca at 2.48 to 2.59 Å. At a charge of 0, with one unpaired electron and 63% of the atoms' spin on one N, it has 2 Si at 1.71 Å and 1 Ca at 2.48 Å, where O had 2 Si at 1.67 Å and 1 Ca at 2.48 Å. At a charge of +1, it has 2 Si at 1.72 Å and 1 Ca at 2.54 Å, where O had 2 Si at 1.67 Å and 1 Ca at 2.48 Å.", "At a charge of 0 the defect can capture an electron from the conduction-band bottom, which frees 3.89 eV. The atoms then move, by 2.4 amu^½ Å in mass-weighted distance, and give 1.40 eV to phonons, so the emission peaks at 2.49 eV. Of that relaxation, 0.43 eV is the correction for the cell's size, mostly for the ions' polarisation beyond it. The motion and its forces are only those within the cell. By the forces that set off that motion, the phonons' mean energy is 77 meV. That makes the band 0.78 eV wide at half its height in the cold, and 0.82 eV at 300 K. The classical barrier to capture and the Huang–Rhys factor are too sensitive to the small forces that were left on the initial structure to be given. Any error in HSE06's gap passes into these energies. Stiff modes rule the phonons' mean energy, so a Huang–Rhys factor made from it would be a lower bound. In our tests in GaN, this method's emission peaks were 0.15 to 0.9 eV too low.", "At a charge of +1, but for the move of the valence-band top to HSE06's, holes are bound hardly more deeply than in the perfect crystal, if at all, and may lie on the host. So that charge isn't counted. Whether a charge more positive than 0 is stable isn't known, since that turns on an energy that this method can't give.", "These numbers aren't settled, and are only for information. With the Fermi level at the valence-band top, the formation energy came out at 1.59 eV at a charge of +1. Counted from the valence-band top, the runs put the level (+1/0) at 0.55 eV.", "F₂, N₂ and O₂ are taken as no richer than at 1000 K and 1 bar, and all else is at 0 K. With the Fermi level less than 1.76 eV below the conduction-band bottom its energy is below zero, so it would form until it had pushed the Fermi level back.", "Only the nearest neighbours are listed, so longer bonds may be left out. HSE06 often makes so wide a gap too narrow, by a few tenths of an eV or, in the widest, by over 2 eV, so levels may lie further from one edge or both than is given, and one just inside the true gap may be missed. The edges' error also passes into the formation energies of charged states, and of those with a shallow or localised carrier."]}, "run_times": {"this_property": ["Our DFT code, r²SCAN single point (60 atoms, 20 k-points): 13 s on 16 vCPUs (AMD EPYC).", "Our DFT code, HSE06 single point with band energies (60 atoms, 6 k-points, bands at 1 k-point): 3.2 min on 32 vCPUs (AMD EPYC).", "Our DFT code, r²SCAN single point with band energies (60 atoms, 24 k-points, bands at 4 k-points): 23 s on 16 vCPUs (AMD EPYC).", "Our DFT code, r²SCAN DFPT Γ-point phonons, permittivity and Born charges with their ground state (60 atoms, 20 k-points, further k-points of its own for the field's response): 6.3 min on 16 vCPUs (AMD EPYC).", "pydefect, finite-size charge corrections, 12 runs: 2 to 3 s each on 4 vCPUs, summing to 29 s.", "Our DFT code, r²SCAN single point, 4 runs (120 atoms, 1 k-point): from 72 s to 2.4 min (charged cell) on 4 vCPUs (Intel Xeon), summing to 6.8 min.", "Its runs, timed or not, include those on the perfect crystal, and any on an element, but not those behind its hull of competing phases."]}}